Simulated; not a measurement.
{"material": "In₂Se₃-tet on PtSeTe", "family": "stacked monolayers of unlike semiconductors", "design": {"first": "PtSeTe", "second": "In2Se3-tet"}, "what": "The band offsets of one monolayer on another. The barrier for an electron is the second sheet's conduction edge less the first's, and for a hole the first's valence edge less the second's. Where a sheet's two faces are of different elements, the one named last faces the other sheet. A polar sheet's free structure may be given either way up. No sheet's stability was tested. Structures are Cartesian, in Å.", "method": "Each free sheet is relaxed in r²SCAN+rVV10 within its structure type, after a rough relaxation in PBEsol. Its band edges against the vacuum are HSE06's, with r²SCAN's shift by spin–orbit coupling. A slightly strained common cell, relaxed in r²SCAN+rVV10, adds the dipole that joining makes. It stands for a twisted or incommensurate stack, on which the spacing and binding depend. The sheets' mixing of states and screening of each other are left out, as are excitons, and an alloy is one ordered cell. All is in VASP, without spin polarisation.", "check_against_measurements": {"summary": "No barrier for electrons was scored against a measurement in this family. Five between dichalcogenides of Mo, W or Pt were missed by 0.07 eV on average (Baranowski 2017, Li 2021, Catanzaro 2023, Zhao 2024, Zhang 2025). The one that was found for another sheet, from MoS₂ into BN, is converted from two measurements for holes that disagree (Xing 2020, Huberich 2026), and the calculation is 1.3 eV under their mean. The barrier for holes failed its check, mostly through doubtful measurements that it missed by up to 2.8 eV, as from WSe₂ into SnS₂ (Zribi 2019). It was 0.4 to 0.5 eV too small into BN from three dichalcogenides (Ulstrup 2019, Sushko 2020, Magorrian 2022), and 0.4 too large from MoSe₂ into PbI₂ (Xiao 2020). From WS₂ into GaS it is 0.97 eV, against 0.58 for stoichiometric GaS and 0.92 for a sulphur-poor film (Lu 2021). The least change below is a guess from those misses. No binding energy was checked.", "properties": {"barrier for electrons": {"bar": "unchecked", "least_change_taken_as_resolved": "0.6 eV"}}, "failed": {"barrier for holes": "an error in a change of 1.12 eV, against a bar of 0.35 and 1.07 for predicting no change, mostly through three doubtful measurements among nine"}}, "caution": "Some of these results are doubtful; see the notes after them.", "first": {"name": "PtSeTe", "formula": "PtTeSe", "structure_type": "octahedra, like CdI₂", "edges_against_the_facing_vacuum_eV": {"r2SCAN": {"valence": -4.976, "conduction": -3.849}, "HSE06": {"valence": -5.115, "conduction": -3.682}, "HSE06_with_spin_orbit_shift": {"valence": -4.844, "conduction": -3.713}}, "edges_in_this_cell's_zone": ["Γ", "0.82 Å⁻¹ from Γ"], "gap_eV": 1.131, "least_direct_gap_eV": 1.656, "vacuum_rise_from_far_to_facing_side_eV": -0.883, "before_relaxing": {"symbols": ["Se", "Pt", "Te"], "cell": [[3.6608, 0.0, 0.0], [-1.8304, 3.170346, 0.0], [0.0, 0.0, 17.188142]], "positions": [[-0.0, 2.113564, 7.0], [0.0, 0.0, 8.444454], [1.8304, 1.056782, 10.188142]]}, "relaxed": {"symbols": ["Se", "Pt", "Te"], "cell": [[3.832608, 0.0, 0.0], [-1.916304, 3.319136, 0.0], [0.0, 0.0, 16.727501]], "positions": [[-0.0, 2.212757, 7.0], [-0.0, 0.0, 8.309944], [1.916304, 1.106379, 9.727501]]}}, "second": {"name": "In2Se3-tet", "formula": "In2Se3", "structure_type": "the polar α form, whose octahedral In is nearer the other sheet for oct, and whose tetrahedral In for tet", "edges_against_the_facing_vacuum_eV": {"r2SCAN": {"valence": -5.31, "conduction": -4.104}, "HSE06": {"valence": -5.556, "conduction": -3.999}, "HSE06_with_spin_orbit_shift": {"valence": -5.501, "conduction": -3.997}}, "edges_in_this_cell's_zone": ["Γ", "Γ"], "gap_eV": 1.504, "least_direct_gap_eV": 1.504, "vacuum_rise_from_far_to_facing_side_eV": -1.433, "before_relaxing": {"symbols": ["Se", "In", "Se", "In", "Se"], "cell": [[4.0348, 0.0, 0.0], [-2.0174, 3.494239, 0.0], [0.0, 0.0, 20.217328]], "positions": [[0.0, 0.0, 7.0], [0.0, 2.329493, 8.199109], [0.0, 2.329493, 10.819109], [2.0174, 1.164746, 12.018218], [0.0, 0.0, 13.217328]]}, "relaxed": {"symbols": ["Se", "In", "Se", "In", "Se"], "cell": [[4.032916, 0.0, 0.0], [-2.016458, 3.492607, 0.0], [0.0, 0.0, 20.744168]], "positions": [[0.0, 0.0, 7.0], [-0.0, 2.328405, 8.237844], [-0.0, 2.328405, 10.748834], [2.016458, 1.164202, 12.42927], [0.0, 0.0, 13.744168]]}}, "alignment": "type II, with electrons in In₂Se₃-tet and holes in PtSeTe, 0.86 eV apart", "barriers_from_first_into_second_eV": {"electron": -0.267, "hole": 0.639}, "stack": {"principal_strains": [[0.0055, 0.0055], [-0.0054, -0.0054]], "spacing_A": 3.635, "rigid_binding_meV_per_A2": 13.22, "rise_of_second_sheet_by_the_dipole_eV": 0.018, "before_relaxing": {"symbols": ["Se", "Pt", "Te", "Se", "Pt", "Te", "Se", "Pt", "Te", "Se", "Pt", "Te", "Se", "Pt", "Te", "Se", "Pt", "Te", "Se", "Pt", "Te", "Se", "Pt", "Te", "Se", "Pt", "Te", "Se", "Pt", "Te", "Se", "Pt", "Te", "Se", "Pt", "Te", "Se", "Pt", "Te", "Se", "In", "Se", "In", "Se", "Se", "In", "Se", "In", "Se", "Se", "In", "Se", "In", "Se", "Se", "In", "Se", "In", "Se", "Se", "In", "Se", "In", "Se", "Se", "In", "Se", "In", "Se", "Se", "In", "Se", "In", "Se", "Se", "In", "Se", "In", "Se", "Se", "In", "Se", "In", "Se", "Se", "In", "Se", "In", "Se", "Se", "In", "Se", "In", "Se", "Se", "In", "Se", "In", "Se"], "cell": [[13.894755, 0.0, 0.0], [6.947378, 12.03321, 0.0], [0.0, 0.0, 26.900669]], "positions": [[12.291514, 9.564859, 7.0], [10.688274, 11.107578, 8.309944], [10.15386, 8.947771, 9.727501], [16.03241, 8.639228, 7.0], [14.429169, 10.181947, 8.309944], [13.894756, 8.02214, 9.727501], [5.87855, 7.713596, 7.0], [18.170065, 9.256315, 8.309944], [17.635651, 7.096508, 9.727501], [9.619446, 6.787965, 7.0], [8.016205, 8.330684, 8.309944], [7.481792, 6.170877, 9.727501], [13.360341, 5.862333, 7.0], [11.757101, 7.405052, 8.309944], [11.222687, 5.245245, 9.727501], [3.206482, 4.936702, 7.0], [15.497996, 6.479421, 8.309944], [14.963583, 4.319614, 9.727501], [6.947377, 4.01107, 7.0], [5.344137, 5.553789, 8.309944], [4.809723, 3.393982, 9.727501], [10.688273, 3.085439, 7.0], [9.085032, 4.628158, 8.309944], [8.550619, 2.468351, 9.727501], [14.429168, 2.159807, 7.0], [12.825928, 3.702526, 8.309944], [12.291514, 1.542719, 9.727501], [4.275309, 1.234176, 7.0], [2.672068, 2.776895, 8.309944], [2.137655, 0.617087, 9.727501], [8.016204, 0.308544, 7.0], [6.412964, 1.851263, 8.309944], [12.825929, 11.724666, 9.727501], [18.704478, 11.416122, 7.0], [10.153859, 0.925632, 8.309944], [16.566824, 10.799034, 9.727501], [8.550619, 10.490491, 7.0], [0.0, 0.0, 8.309944], [6.412965, 9.873403, 9.727501], [17.678444, 10.197675, 13.156501], [4.941586, 8.19214, 14.394345], [4.941586, 8.19214, 16.905335], [16.520548, 8.19214, 18.585771], [17.678444, 10.197675, 19.900669], [10.731067, 10.197675, 13.156501], [11.888963, 8.19214, 14.394345], [11.888963, 8.19214, 16.905335], [9.57317, 8.19214, 18.585771], [10.731067, 10.197675, 19.900669], [14.204755, 8.19214, 13.156501], [15.362652, 6.186605, 14.394345], [15.362652, 6.186605, 16.905335], [13.046859, 6.186605, 18.585771], [14.204755, 8.19214, 19.900669], [7.257378, 8.19214, 13.156501], [8.415274, 6.186605, 14.394345], [8.415274, 6.186605, 16.905335], [6.099481, 6.186605, 18.585771], [7.257378, 8.19214, 19.900669], [10.731066, 6.186605, 13.156501], [11.888963, 4.18107, 14.394345], [11.888963, 4.18107, 16.905335], [9.57317, 4.18107, 18.585771], [10.731066, 6.186605, 19.900669], [14.204755, 4.18107, 13.156501], [1.467897, 2.175535, 14.394345], [1.467897, 2.175535, 16.905335], [13.046858, 2.175535, 18.585771], [14.204755, 4.18107, 19.900669], [3.783689, 6.186605, 13.156501], [4.941585, 4.18107, 14.394345], [4.941585, 4.18107, 16.905335], [2.625793, 4.18107, 18.585771], [3.783689, 6.186605, 19.900669], [7.257378, 4.18107, 13.156501], [8.415274, 2.175535, 14.394345], [8.415274, 2.175535, 16.905335], [6.099481, 2.175535, 18.585771], [7.257378, 4.18107, 19.900669], [10.731066, 2.175535, 13.156501], [11.888962, 0.17, 14.394345], [11.888962, 0.17, 16.905335], [9.57317, 0.17, 18.585771], [10.731066, 2.175535, 19.900669], [3.783689, 2.175535, 13.156501], [4.941585, 0.17, 14.394345], [4.941585, 0.17, 16.905335], [2.625792, 0.17, 18.585771], [3.783689, 2.175535, 19.900669], [7.257377, 0.17, 13.156501], [15.362652, 10.197675, 14.394345], [15.362652, 10.197675, 16.905335], [13.046859, 10.197675, 18.585771], [7.257377, 0.17, 19.900669], [0.31, 0.17, 13.156501], [8.415274, 10.197675, 14.394345], [8.415274, 10.197675, 16.905335], [6.099482, 10.197675, 18.585771], [0.31, 0.17, 19.900669]]}, "relaxed": {"symbols": ["Se", "Pt", "Te", "Se", "Pt", "Te", "Se", "Pt", "Te", "Se", "Pt", "Te", "Se", "Pt", "Te", "Se", "Pt", "Te", "Se", "Pt", "Te", "Se", "Pt", "Te", "Se", "Pt", "Te", "Se", "Pt", "Te", "Se", "Pt", "Te", "Se", "Pt", "Te", "Se", "Pt", "Te", "Se", "In", "Se", "In", "Se", "Se", "In", "Se", "In", "Se", "Se", "In", "Se", "In", "Se", "Se", "In", "Se", "In", "Se", "Se", "In", "Se", "In", "Se", "Se", "In", "Se", "In", "Se", "Se", "In", "Se", "In", "Se", "Se", "In", "Se", "In", "Se", "Se", "In", "Se", "In", "Se", "Se", "In", "Se", "In", "Se", "Se", "In", "Se", "In", "Se", "Se", "In", "Se", "In", "Se"], "cell": [[13.894755, 0.0, 0.0], [6.947378, 12.03321, 0.0], [0.0, 0.0, 27.107889]], "positions": [[12.288094, 9.56361, 7.001128], [10.685094, 11.105332, 8.302643], [10.147785, 8.941693, 9.705805], [16.032287, 8.643159, 7.000249], [14.427831, 10.18409, 8.29871], [13.889272, 8.019564, 9.685827], [5.876616, 7.715741, 7.001199], [18.17009, 9.26189, 8.29958], [17.635307, 7.10757, 9.695946], [9.613282, 6.785939, 7.001672], [8.012447, 8.330598, 8.303488], [7.482542, 6.173073, 9.711772], [13.359516, 5.860392, 7.0], [11.752435, 7.403346, 8.296712], [11.227548, 5.236825, 9.699263], [3.209539, 4.934844, 7.000706], [15.498495, 6.479177, 8.293577], [14.972307, 4.319066, 9.693105], [6.946427, 4.010277, 7.006451], [5.345594, 5.555337, 8.303512], [4.811345, 3.398487, 9.709409], [10.688167, 3.085698, 7.002519], [9.083502, 4.625637, 8.305447], [8.550196, 2.46614, 9.713807], [14.432192, 2.155714, 7.001829], [12.828302, 3.699255, 8.298749], [12.296502, 1.540592, 9.710956], [4.276938, 1.230403, 7.002248], [2.675537, 2.773647, 8.3008], [2.139664, 0.615341, 9.712769], [8.016469, 0.311358, 7.003158], [6.411846, 1.851058, 8.306736], [12.817001, 11.721318, 9.707046], [18.707167, 11.420529, 7.002602], [10.154582, 0.927884, 8.304522], [16.561217, 10.803205, 9.703545], [8.547899, 10.490053, 7.002292], [0.000693, -4.5e-05, 8.307563], [6.411086, 9.876497, 9.713321], [17.68461, 10.192373, 13.338982], [4.945954, 8.193607, 14.59302], [4.941945, 8.190725, 17.100898], [16.520693, 8.191925, 18.787893], [17.678793, 10.197592, 20.107385], [10.735065, 10.205032, 13.33685], [11.886859, 8.195204, 14.596482], [11.888464, 8.193551, 17.102949], [9.573622, 8.19153, 18.787527], [10.730748, 10.198044, 20.107202], [14.209639, 8.194284, 13.356542], [15.364858, 6.184586, 14.598914], [15.362116, 6.185786, 17.104616], [13.047122, 6.186268, 18.787975], [14.204749, 8.192268, 20.107585], [7.260164, 8.191118, 13.33208], [8.413858, 6.18842, 14.592313], [8.414086, 6.186225, 17.100586], [6.099987, 6.186058, 18.787298], [7.257722, 8.192656, 20.1072], [10.728254, 6.194256, 13.343972], [11.887264, 4.179867, 14.59545], [11.886196, 4.18146, 17.102455], [9.573369, 4.180508, 18.78719], [10.731192, 6.186909, 20.107616], [14.195481, 4.180478, 13.349231], [1.469684, 2.171349, 14.592681], [1.466875, 2.17517, 17.100545], [13.046851, 2.175436, 18.787659], [14.204678, 4.180833, 20.107514], [3.78369, 6.177695, 13.347086], [4.944414, 4.177952, 14.593913], [4.941772, 4.1794, 17.101571], [2.626276, 4.181133, 18.787722], [3.783929, 6.186887, 20.107572], [7.256806, 4.180251, 13.333018], [8.417134, 2.177266, 14.592329], [8.414678, 2.176174, 17.100693], [6.099871, 2.175529, 18.787054], [7.257607, 4.181315, 20.107889], [10.727272, 2.176863, 13.334577], [11.89249, 0.171521, 14.590647], [11.888058, 0.170337, 17.099482], [9.572942, 0.169843, 18.787409], [10.731201, 2.175064, 20.107684], [3.780522, 2.17384, 13.335468], [4.943387, 0.17064, 14.592373], [4.942482, 0.171121, 17.100516], [2.626258, 0.170086, 18.787582], [3.783336, 2.175605, 20.107541], [7.26356, 0.171899, 13.337232], [15.367112, 10.202182, 14.596027], [15.363819, 10.198982, 17.102804], [13.047116, 10.197637, 18.787705], [7.257143, 0.169956, 20.107831], [0.306897, 0.169775, 13.330421], [8.415657, 10.199292, 14.589525], [8.415184, 10.198014, 17.098564], [6.099567, 10.197319, 18.787642], [0.309963, 0.169848, 20.107002]]}}, "notes_on_the_results": {"warnings": ["One barrier is too near zero for this method to settle the type of alignment."]}, "run_times": ["r²SCAN+rVV10 relaxation of a free sheet in VASP, on 8×8 k-points, 2 runs (3 to 5 atoms): 278 to 721 s each on 16 vCPUs (AMD EPYC).", "r²SCAN and HSE06 bands of a free sheet in VASP, on 12×12 k-points, 2 runs (3 to 5 atoms): 87 to 525 s each on 16 vCPUs (Intel Xeon).", "r²SCAN bands of a free sheet with spin–orbit coupling in VASP, on 24×24 k-points, 2 runs (3 to 5 atoms): 518 to 746 s each on 16 vCPUs (AMD EPYC).", "r²SCAN+rVV10 search for the stack's spacing in VASP, on 2×2 k-points (99 atoms): 2,666 s on 60 vCPUs (AMD EPYC).", "r²SCAN+rVV10 relaxation of the stack in VASP, on 2×2 k-points (99 atoms): 4,231 s on 60 vCPUs (Intel Xeon).", "r²SCAN+rVV10 energy and dipole of the stack in VASP, on 2×2 k-points (99 atoms): 1,655 s on 60 vCPUs (AMD EPYC).", "r²SCAN+rVV10 energy and dipole of the stack's lower sheet in VASP, on 2×2 k-points (39 atoms): 438 s on 60 vCPUs (AMD EPYC).", "r²SCAN+rVV10 energy and dipole of the stack's upper sheet in VASP, on 2×2 k-points (60 atoms): 869 s on 60 vCPUs (AMD EPYC)."]}